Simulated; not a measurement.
{"formula": "Ba2VN3", "space_group": "Cmce", "property": "point defect", "of": {"defect": "Mo on V's site"}, "method": {"name": "DD-RSH-CAM supercell at one k-point, with the atoms held where r²SCAN left them after a search in PBEsol, and corrected for its size", "program": "VASP 6.6.1, with our DFT code for the band gap and the permittivities, and pydefect 0.10.1 for the correction", "known_error": "Seventeen donors' levels were 0.19 eV from measured ones on average, but the six deeper than 0.1 eV were 0.4 off and the worst 1.7."}, "notes": ["Charges from +1 to −1 were calculated, in a supercell of 72 atoms whose images lie 10.6 Å apart. There, at one mean-value k-point, away from Γ, VASP relaxed ten defect structures with PBEsol, and then, with r²SCAN, the best at each charge that the defect held. A relaxation stops, often at its first step in the second functional, once it is predicted to gain under 4 meV more in the first or 8 meV in the second, and that gain is counted. One that runs out of steps may have up to 50 meV left. The size correction (after Kumagai and Oba) uses a static permittivity of 18 to 26 by axis.", "Only the nearest neighbours are listed, so longer bonds may be left out.", "The remaining notes are on the crystal's structure and ground state.", "The gap in r²SCAN is typically 20 to 30% too narrow, by our tests."], "caution": "Some of these results are doubtful; see the notes after them.", "values": {"host_band_gap_eV": 2.85, "stable_charges": [1, 0], "further_charges_may_be_stable": true, "transition_levels": [{"charges": "+1/0", "above_valence_band_eV": null, "below_conduction_band_eV": null}]}, "structure": {"cell": {"a": 5.885, "b": 11.576, "c": 12.998}, "sites": [["Ba", "8f", 0, 0.0558, 0.1456], ["Ba", "8f", 0, 0.1411, 0.5775], ["V", "8f", 0, 0.245, 0.3321], ["N", "8e", 0.25, 0.277, 0.25], ["N", "8f", 0, 0.0961, 0.3658], ["N", "8f", 0, 0.1665, 0.9426]], "relaxed_in": "r²SCAN", "starting_structure": "a calculated one from the Materials Project"}, "ground_state": {"method": "r²SCAN", "program": "our DFT code", "energy_above_hull_meV_per_atom": 0, "magnetic_order": "none"}, "notes_on_the_results": {"notes": ["VASP then ran DD-RSH-CAM on three of the defect's structures and on the perfect cell, with the atoms held. Those are the states that were stable in r²SCAN or might become so, with any other spin that lay lowest in PBEsol but that neither of the two could hold, and the hybrid hasn't tested any other charge. The valence-band top is the perfect cell's highest level, moved by r²SCAN's step from its k-point to the true top, and the gap of 2.8 eV is DD-RSH-CAM's by our DFT code. DD-RSH-CAM's share of exact exchange falls from 100% at short range to 16% at long range, which is the inverse of the crystal's electronic permittivity, and is half way between at 0.4 Å. Where a band edge is made of d levels whose shell isn't full, DD-RSH-CAM's gap can be far too wide: by 1 to 3 eV in the monoxides from MnO to NiO (Liu et al., 2020, J. Phys.: Condens. Matter 32, 015502). In our tests it is 0.7 eV too wide in TiO₂, whose shell is empty, and in LiCoO₂, whose cobalt has no moment, it is 6.5 eV where HSE06 gives 4.2.", "A carrier that is widely spread in r²SCAN isn't shown to be localised in the hybrid. In so small a cell its exchange with itself and the size correction then make its level too deep, so that isn't settled.", "As the Fermi level rises through the gap, the defect's charge goes from +1 to 0. (+1/0) isn't settled, and came out 2.28 eV above the valence-band top and 0.57 eV below the conduction-band bottom. No negative state was found to be stable in the gap (though the crossing (0/−1) lies only 0.03 eV inside the conduction band).", "Counting from the valence-band top, the study from r²SCAN's energies, in HSE06's gap of 2.4 eV, has (+1/0) at 2.28 eV. That puts (+1/0) 0.12 eV below HSE06's conduction-band bottom.", "At a charge of +1, it has 4 N at 1.82 to 1.89 Å, where V had 4 N at 1.76 to 1.86 Å. At a charge of 0, with one unpaired electron and 66% of the atoms' spin on five V and one Mo, it has 4 N at 1.83 to 1.90 Å, where V had 4 N at 1.76 to 1.86 Å.", "Where Mo has a partly filled d or f shell, its levels are less sure, since its structures and spins come from semilocal functionals, and a hybrid too can misplace such a shell. At a charge of −1 the extra electrons spread widely from each of the search's usual starting structures that settled in PBEsol, whose conduction band lies too low. So four distorted starting structures were relaxed again at a k-point where that band lies 0.25 eV higher. None gave a settled structure with those electrons localised in the gap. A DX centre isn't ruled out.", "The remaining notes are on the crystal's structure and ground state.", "Learned potentials relaxed some other structures of this formula and put them higher, and DFT didn't calculate them, so one may still be lower."]}, "run_times": {"this_property": ["Our DFT code, r²SCAN DFPT permittivity and Born charges with their ground state (24 atoms, 48 k-points, further k-points of its own for the field's response): 66 s on 16 vCPUs (AMD EPYC).", "Our DFT code, RPA@r²SCAN dielectric matrix at one q-point with its ground state (24 atoms, 3 k-points, 1,847 empty bands, 150 eV screening cutoff): 92 s on 16 vCPUs (AMD EPYC).", "Our DFT code, DD-RSH-CAM single point (24 atoms, 24 k-points): 3.7 min on 16 vCPUs (AMD EPYC).", "Our DFT code, DD-RSH-CAM's screened stand-in single point with band energies (24 atoms, 24 k-points, bands at 1 k-point): 4.0 min on 16 vCPUs (AMD EPYC).", "Our DFT code, r²SCAN single point (24 atoms, 24 k-points): 13 s on 4 vCPUs (AMD EPYC).", "Our DFT code, HSE06 single point with band energies (24 atoms, 24 k-points, bands at 1 k-point): 3.1 min on 16 vCPUs (AMD EPYC).", "Our DFT code, r²SCAN single point with band energies (24 atoms, 75 k-points, bands at 4 k-points): 8 s on 16 vCPUs (AMD EPYC).", "Our DFT code, r²SCAN DFPT Γ-point phonons, permittivity and Born charges with their ground state (24 atoms, 48 k-points, further k-points of its own for the field's response): 1.9 min on 16 vCPUs (AMD EPYC).", "pydefect, finite-size charge corrections, 13 runs: 2 s each on 4 vCPUs, summing to 26 s.", "Its runs, timed or not, include those on the perfect crystal, and the semilocal search for the defect's structures."]}}